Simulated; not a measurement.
{"formula": "Rb3Ce2BiSe6", "space_group": "C2/m", "property": "Bader charges", "method": {"name": "r²SCAN+rVV10, with Bader's analysis of the density", "program": "our DFT code", "known_error": "In our tests on over 100 crystals, our DFT code's and VASP's mean charges of an element differed by 0.01 e in the median, and by about 0.3 e at most, in perchlorates, where our DFT code's match a calculation with all the electrons."}, "notes": ["A Bader charge is not an oxidation state: in a salt it's usually smaller, and in an alloy it also counts how the atoms share the space.", "Our own script averages the atoms' charges, and gives any maximum of the density on a bond between two like atoms of a non-metal or metalloid to those atoms.", "The values leave out spin–orbit coupling.", "The remaining notes are on the crystal's structure and ground state.", "r²SCAN leaves the 4f electron of trivalent Ce at the Fermi level, which can make an insulator a metal. A partly filled 4f shell has several states in r²SCAN, and a calculation can end in one that is up to 0.1 eV per atom above the lowest.", "With spin–orbit coupling a gap in r²SCAN+rVV10 is usually too narrow, so it needn't be nearer the real one than the gap without.", "r²SCAN+rVV10 can choose the wrong magnetic order, or give one to a crystal that really has none."], "caution": "The crystal's structure or ground state is in some doubt; see the notes after the results.", "structure": {"cell": {"a": 7.554, "b": 13.077, "c": 8.283, "beta": 107.67}, "sites": [["Rb", "2a", 0, 0, 0], ["Rb", "4g", 0, 0.3339, 0], ["Ce", "4h", 0, 0.1667, 0.5], ["Bi", "2d", 0, 0.5, 0.5], ["Se", "4i", 0.2364, 0, 0.7037], ["Se", "8j", 0.2335, 0.3343, 0.7039]], "relaxed_in": "r²SCAN+rVV10", "starting_structure": "a calculated one from the Alexandria database"}, "values": {"mean_charges_e": {"Rb": 0.79, "Ce": 1.82, "Bi": 1.2, "Se": -1.2}, "mean_basin_volumes_Å3": {"Rb": 28.8, "Ce": 21.6, "Bi": 24.4, "Se": 39.3}}, "ground_state": {"method": "r²SCAN+rVV10", "program": "our DFT code", "energy_above_hull_meV_per_atom": 0, "magnetic_order": "antiferromagnetic"}, "notes_on_the_results": {"notes": ["The remaining notes are on the crystal's structure and ground state.", "Beside the open 4f shell of trivalent Ce, the gap in r²SCAN+rVV10 usually opens at the 4f levels, and one of this size was typically a third of HSE06's in our tests."]}, "run_times": {"this_property": ["Our DFT code, r²SCAN+rVV10 single point with Bader charges (12 atoms, 100 k-points, spin-polarised): 1.9 min on 16 vCPUs (AMD EPYC)."]}}